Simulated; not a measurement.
{"formula": "Ni2ZnSi", "space_group": "Fm-3m", "property": "optical response and colour of a metal", "method": {"name": "r²SCAN", "program": "dft", "known_error": "In our tests on 21 metals, its reflectance near 633 nm missed the measured one by 4 percentage points in the median, but by 19 to 28 in copper, TiN and AuAl₂, and in an earlier test by 38 in VN."}, "notes": ["The spectrum is that of independent particles, without local fields or spin–orbit coupling. The free electrons' damping isn't calculated, but taken as 0.1 eV. The transitions between bands are smeared by 0.1 eV, and their lifetimes, which would smooth peaks and dips, are left out.", "A reflectance is a flat surface's at normal incidence, and the colour is that of its mirror reflection in daylight. They and ε are means over polarisations. The film is free-standing and has that mean ε, and the sunlight is AM1.5G. The sphere is far smaller than the wavelength, and a value for a range is a mean over photon energy. The dip is the lowest clear local minimum from 390 to 750 nm, and its place is only rough.", "The lowest plasmon is taken as the first energy at which ε₁ rises through zero with an ε₂ under 2, or under 5 if that zero is sharp. The strongest peak of energy loss can lie far higher. Over 8 eV ε₁ often grazes zero, so the plasmon can be many eV wide, and another zero could have counted. Its energy hasn't been tested against measurement."], "caution": "The crystal's structure or ground state is in some doubt; see the notes after the results.", "structure": {"cell": {"a": 5.625}, "sites": [["Ni", "8c", 0.25, 0.25, 0.25], ["Zn", "4a", 0, 0, 0], ["Si", "4b", 0.5, 0.5, 0.5]], "relaxed_in": "r²SCAN", "starting_structure": "a calculated one from the Alexandria database"}, "values": {"unscreened_plasma_energy_of_free_electrons_eV": 7.42, "lowest_plasmon_eV": 19.2, "interband_onset_eV": null, "reflectance_percent": {"450 nm": 43, "550 nm": 30, "633 nm": 39, "650 nm": 41}, "permittivity_at_633_nm": {"ε1": -0.72, "ε2": 7.1}, "dip_in_reflectance": {"wavelength_nm": 530, "reflectance_percent": 29}, "interband_ε2": {"0.5 eV": 1.6, "0.75 eV": 0.87, "1 eV": 1.0, "1.25 eV": 2.9, "1.5 eV": 4.2, "2 eV": 6.4, "3 eV": 12, "5 eV": 9.1}, "plasmonic_quality_−ε1/ε2_at_633_nm": 0.1, "colour_CIELAB": {"L*": 64, "a*": 11, "b*": -11, "C*": 16}, "sunlight_absorbed_by_an_opaque_piece_percent": 38, "daylight_through_a_10_nm_film_percent": 50, "absorption_of_a_small_sphere_in_water_um2_per_um3": {"400 to 700 nm": 20, "700 to 1350 nm": 9.7}, "mean_interband_ε2_from_800_to_2500_nm": 2.0}, "ground_state": {"method": "r²SCAN", "program": "dft", "energy_above_hull_meV_per_atom": 59, "magnetic_order": "none"}, "notes_on_the_results": {"notes": ["The mean ε₁ first rises through zero at 2.03 eV, but with an ε₂ of 7.0 that is too damped to count as a plasmon. The lowest zero that is sharp, or has little loss, is the plasmon at 19.20 eV.", "Up to 8 eV, the mean ε₂ of the transitions between bands has local peaks of 13 at 2.8 eV, 15 at 4.4 eV and 17 at 6.3 eV. It is already over 1 at 0.3 eV, the lowest energy that is looked at, so no onset is given. But it falls under 1 higher up. Counting only energies below 5 eV, it stays there longest from 0.69 eV, and that stretch ends at 1.00 eV. A clear window, in which it stays under 1 just above the plasmon, is looked for only where the plasmon lies under 5 eV.", "Between 0.5 and 5 eV, a small sphere of it in water absorbs with its most prominent peak at 3.36 eV, where its cross-section for each volume is 36 μm² per μm³ and ε is 0.61 + 7.9i. By 5 eV that cross-section has risen further, to 53. The sphere's plasmon needs ε₁ near −3.5 and a small ε₂.", "The remaining notes are on the crystal's structure and ground state.", "Another structure of this formula, one from Alexandria in space group P4/mmm, lies 25 meV per atom below the crystal."]}, "run_times": {"this_property": ["r²SCAN single point with independent-particle optics (4 atoms, 11×11×11 k-mesh, 53 bands, k·p interpolation between the k-points): 33 s on 4 vCPUs (Intel Xeon)."]}}